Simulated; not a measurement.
{"formula": "NaAl11O17", "space_group": "P6_3/mmc", "property": "the elastic constants, and the bulk, shear and Young's moduli", "method": {"name": "small strains, starting from the crystal as relaxed in r²SCAN+D3", "program": "our DFT code", "run_in": "r²SCAN+D3", "as_run": ["Our DFT code strained the relaxed crystal, in r²SCAN+D3."], "in_general": "The cell is strained slightly along each independent direction, its atoms are relaxed, and the elastic constants are read from the stresses, in the ground state's own method and magnetic order. The moduli are Hill's means for a dense polycrystal at 0 K. They say how a perfect crystal gives at first, and nothing of when it yields or breaks. Our DFT code, VASP or ABINIT gives the forces and stresses, and our own scripts fit the constants to them. Outside our DFT code they also relax the atoms, and they correct VASP's stress for its cutoff.", "caveats": ["Real β-alumina has extra Na and O, disordered in its conducting planes. This is the ideal NaAl₁₁O₁₇."]}, "notes": ["Our DFT code strained the relaxed crystal, in r²SCAN+D3."], "caution": "Some of these results are doubtful; see the notes after them.", "values": {"bulk_modulus_in_GPa": null, "shear_modulus_in_GPa": null, "Young's_modulus_in_GPa": null}, "structure": {"cell": {"a": 5.582, "c": 22.505}, "sites": [["Na", "2c", "1/3", "2/3", 0.25], ["Al", "2a", 0, 0, 0], ["Al", "4f", "1/3", "2/3", 0.5249], ["Al", "4f", "1/3", "2/3", 0.6755], ["Al", "12k", 0.1674, 0.3348, 0.1069], ["O", "2d", "1/3", "2/3", 0.75], ["O", "4e", 0, 0, 0.1418], ["O", "4f", "1/3", "2/3", 0.0553], ["O", "12k", 0.1571, 0.3142, 0.5499], ["O", "12k", 0.4966, 0.9932, 0.1461]], "relaxed_in": "r²SCAN+D3", "starting_structure": "a calculated one from the Materials Project"}, "notes_on_the_results": {"notes": ["Stiffness: a strain of about 1% moves atoms by up to 0.45 Å, too far for the stresses to be taken as linear in it, so there are no reliable elastic constants. The crystal is very soft along that motion, or unstable. Atoms of the site Na move furthest, one of them roughly along [1−10], under the strain ε₁ = +0.3%, ε₂ = +0.7%, ε₄ = +0.8%, ε₅ = −1.3%, ε₆ = +0.9% (x along a and y in the plane of a and b).", "A linear fit to the stresses all the same gives, in GPa, C₁₁ = 348, C₁₂ = 134, C₁₃ = 71.3, C₃₃ = 278, C₄₄ = 41.5 (atoms relaxed under strains of about 1%, x along a and y in the plane of a and b). Hill's mean of those gives a bulk modulus of 167 GPa and a shear modulus of 75.5 GPa. These numbers may be far off, and don't count as results."]}, "run_times": {"this_calculation": ["Our DFT code, r²SCAN+D3 relaxation in a fixed cell for the elastic constants, 4 runs (58 atoms, 54 k-points): from 36 s (4 steps) to 91 s (10 steps) on 16 vCPUs, summing to 4.5 min."]}}